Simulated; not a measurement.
{"series": "A molecule breaks one of a surface atom's bonds (the etchant: HF; the proton's relay: H₂O; the surface: amorphous SiO₂ with 1.4 free OH per nm²; the site: 2; the atom's end groups at first: F; the kind of bond: one to the solid; the earlier steps' gas: HF)", "what_changes": "the number of earlier steps on that atom", "about": "These values are gathered from the members' own records, and the series may have further members that aren't given here. A pair of members is compared in the methods that have both. The methods disagree on it if two put it in opposite orders, each by more than any stated margin, and it's otherwise too close to tell if one is within that margin. Signs are counted likewise. A percentage is null where the mean size is within the margin. Agreement between methods doesn't show that they're right.", "quantities": [{"quantity": "the adsorption energy, in eV", "methods_and_checks": ["Plane-wave PAW DFT on slabs in VASP 6.6.1, with no zero-point terms. A learned potential proposed the structures, r²SCAN+rVV10 converged them, and any other method is a single point on those. Where 17 saddles from the same search were set against experiments, mostly for small molecules on silicon and metals, r²SCAN+rVV10's energy from the gas was off by 0.38 eV on average (70% of their mean size), and too low in 16. Against seven measured activation energies of eliminations from silanes, halodisilanes and germanes in the gas, r²SCAN+rVV10 with zero-point terms was off by 0.18 eV on average (8%), and missed our mark on the changes between like reactions (0.28 eV off, or about 100% of their mean size). On those molecules ωB97M-V (7%) and CCSD(T) (5%) met our marks. The highest step of one atom's removal didn't predict the measured activation energies of eight whole etches of Si and SiO₂, and missed our mark. Three of those, all by halogens or their atoms, had a stage for which no path to a stable product was found, and the other five were off by 0.8 eV on average (about 80%). These checks, and any counts of repeated searches, are from calculations in our DFT code, another code. The quickest 26 of 28 steps that were searched afresh in both codes had the same sort of outcome, though in one a search found only a part of the path. Their r²SCAN+rVV10 barriers and other energies differed by a mean 0.018 eV (under 2%), and by at most 0.05 eV but for two reaction energies (0.13 and 0.28 eV), whose searches probably found different products. The other 2 weren't compared. RPBE has no dispersion term, so can put a state that dispersion binds, as it does a large adsorbed molecule, far too high. The methods' agreement is therefore also counted without it. A value “on a cluster” is a hybrid's on the slab, corrected to the named method on a cluster that is cut from it, and so isn't independent of that hybrid's."], "members": [{"member": "0, (*O)₃SiF, bond to *O (a back bond)", "note": "Its own record lists a doubt.", "r²SCAN+rVV10": -1.2, "HSE06-D3(BJ)": -1.05, "rev-vdW-DF2": -1.07, "RPBE": -0.4, "ωB97M-V on a cluster": -0.99}, {"member": "1, (*O)₂SiF₂, bond to *O (a back bond)", "note": "Its own record lists a doubt. Its path starts with one bond already parted, for which no saddle was located.", "r²SCAN+rVV10": -1.24, "HSE06-D3(BJ)": -1.13, "rev-vdW-DF2": -1.13, "RPBE": -0.56, "ωB97M-V on a cluster": -1.1}, {"member": "2, (*O)SiF₃, bond to *O (a back bond)", "note": "Its own record lists a doubt. Its path starts with one bond already parted, for which no saddle was located. Its adsorbed state has a molecule bonded to another atom than the reacting one, and a rise from there includes any release of that. ", "r²SCAN+rVV10": -2.14, "HSE06-D3(BJ)": -1.9, "rev-vdW-DF2": -1.88, "RPBE": -0.94, "ωB97M-V on a cluster": -2.01}], "agreement": {"margin": 0.03, "all methods but RPBE and ωB97M-V on a cluster": {"on_each_member's_sign": {"agree": 3, "disagree": 0}, "on_each_pair's_order": {"agree": 3, "disagree": 0}}, "all methods": {"on_each_member's_sign": {"agree": 3, "disagree": 0}, "on_each_pair's_order": {"agree": 3, "disagree": 0}}, "HSE06-D3(BJ) against r²SCAN+rVV10": {"on_each_member's_sign": {"agree": 3, "disagree": 0}, "on_each_pair's_order": {"agree": 3, "disagree": 0}, "mean_difference": 0.167, "mean_absolute_difference_as_percent_of_the_mean_size": 10.9, "mean_absolute_difference_in_changes_between_members_as_percent_of_their_mean_size": 13.8}, "rev-vdW-DF2 against r²SCAN+rVV10": {"on_each_member's_sign": {"agree": 3, "disagree": 0}, "on_each_pair's_order": {"agree": 3, "disagree": 0}, "mean_difference": 0.167, "mean_absolute_difference_as_percent_of_the_mean_size": 10.9, "mean_absolute_difference_in_changes_between_members_as_percent_of_their_mean_size": 16.0}, "RPBE against r²SCAN+rVV10": {"on_each_member's_sign": {"agree": 3, "disagree": 0}, "on_each_pair's_order": {"agree": 3, "disagree": 0}, "mean_difference": 0.893, "mean_absolute_difference_as_percent_of_the_mean_size": 58.5, "mean_absolute_difference_in_changes_between_members_as_percent_of_their_mean_size": 55.3}, "ωB97M-V on a cluster against r²SCAN+rVV10": {"on_each_member's_sign": {"agree": 3, "disagree": 0}, "on_each_pair's_order": {"agree": 3, "disagree": 0}, "mean_difference": 0.16, "mean_absolute_difference_as_percent_of_the_mean_size": 10.5, "mean_absolute_difference_in_changes_between_members_as_percent_of_their_mean_size": 8.5}}}, {"quantity": "the reaction energy, in eV", "methods_and_checks": ["Plane-wave PAW DFT on slabs in VASP 6.6.1, with no zero-point terms. A learned potential proposed the structures, r²SCAN+rVV10 converged them, and any other method is a single point on those. Where 17 saddles from the same search were set against experiments, mostly for small molecules on silicon and metals, r²SCAN+rVV10's energy from the gas was off by 0.38 eV on average (70% of their mean size), and too low in 16. Against seven measured activation energies of eliminations from silanes, halodisilanes and germanes in the gas, r²SCAN+rVV10 with zero-point terms was off by 0.18 eV on average (8%), and missed our mark on the changes between like reactions (0.28 eV off, or about 100% of their mean size). On those molecules ωB97M-V (7%) and CCSD(T) (5%) met our marks. The highest step of one atom's removal didn't predict the measured activation energies of eight whole etches of Si and SiO₂, and missed our mark. Three of those, all by halogens or their atoms, had a stage for which no path to a stable product was found, and the other five were off by 0.8 eV on average (about 80%). These checks, and any counts of repeated searches, are from calculations in our DFT code, another code. The quickest 26 of 28 steps that were searched afresh in both codes had the same sort of outcome, though in one a search found only a part of the path. Their r²SCAN+rVV10 barriers and other energies differed by a mean 0.018 eV (under 2%), and by at most 0.05 eV but for two reaction energies (0.13 and 0.28 eV), whose searches probably found different products. The other 2 weren't compared. RPBE has no dispersion term, so can put a state that dispersion binds, as it does a large adsorbed molecule, far too high. The methods' agreement is therefore also counted without it. A value “on a cluster” is a hybrid's on the slab, corrected to the named method on a cluster that is cut from it, and so isn't independent of that hybrid's."], "members": [{"member": "0, (*O)₃SiF, bond to *O (a back bond)", "note": "Its own record lists a doubt. It's to the lowest product found. The path's own is -2.12 eV in r²SCAN+rVV10.", "r²SCAN+rVV10": -2.17, "HSE06-D3(BJ)": -2.04, "rev-vdW-DF2": -1.83, "RPBE": -1.53}, {"member": "1, (*O)₂SiF₂, bond to *O (a back bond)", "note": "Its own record lists a doubt. It's to the lowest product found, which is at another bond or site than the path. The path's own is -0.42 eV in r²SCAN+rVV10.", "r²SCAN+rVV10": -0.57, "HSE06-D3(BJ)": -0.55, "rev-vdW-DF2": -0.57, "RPBE": -0.59}, {"member": "2, (*O)SiF₃, bond to *O (a back bond)", "note": "Its own record lists a doubt. Its adsorbed state has a molecule bonded to another atom than the reacting one, and a rise from there includes any release of that. It's to the lowest product found. The path's own is -0.04 eV in r²SCAN+rVV10.", "r²SCAN+rVV10": -0.12, "HSE06-D3(BJ)": -0.04, "rev-vdW-DF2": -0.15, "RPBE": -0.47}], "agreement": {"margin": 0.03, "all methods but RPBE": {"on_each_member's_sign": {"agree": 3, "disagree": 0}, "on_each_pair's_order": {"agree": 3, "disagree": 0}}, "all methods": {"on_each_member's_sign": {"agree": 3, "disagree": 0}, "on_each_pair's_order": {"agree": 3, "disagree": 0}}, "HSE06-D3(BJ) against r²SCAN+rVV10": {"on_each_member's_sign": {"agree": 3, "disagree": 0}, "on_each_pair's_order": {"agree": 3, "disagree": 0}, "mean_difference": 0.0767, "mean_absolute_difference_as_percent_of_the_mean_size": 8.0, "mean_absolute_difference_in_changes_between_members_as_percent_of_their_mean_size": 5.4}, "rev-vdW-DF2 against r²SCAN+rVV10": {"on_each_member's_sign": {"agree": 3, "disagree": 0}, "on_each_pair's_order": {"agree": 3, "disagree": 0}, "mean_difference": 0.103, "mean_absolute_difference_as_percent_of_the_mean_size": 12.9, "mean_absolute_difference_in_changes_between_members_as_percent_of_their_mean_size": 18.0}, "RPBE against r²SCAN+rVV10": {"on_each_member's_sign": {"agree": 3, "disagree": 0}, "on_each_pair's_order": {"agree": 3, "disagree": 0}, "mean_difference": 0.09, "mean_absolute_difference_as_percent_of_the_mean_size": 35.3, "mean_absolute_difference_in_changes_between_members_as_percent_of_their_mean_size": 48.3}}}]}